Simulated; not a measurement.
{"formula": "EuIn", "space_group": "P4/mmm", "property": "relaxed structure and formation energy", "method": {"name": "r²SCAN", "program": "dft", "known_error": "On alloys and other crystals with few anions or none in our tests, it missed measured formation enthalpies by 0.05 eV per atom and volumes by 1.5% on average. Its competing phases and elements may have used one too. Put on one zero, their energies agreed within 0.13 meV per atom in nine of ten, but about one magnetic run in fifty ended in another state."}, "notes": ["A learned potential took the relaxation's first steps, and DFT finished it. No distortion of lower symmetry was looked for, except any that an order of spins or orbitals brings, so the crystal may be unstable against one.", "The hull is built from a list of measured and predicted phases of these elements, in the same method. Most of those were relaxed by a learned potential and then loosely by DFT, which in a few left the potential's cell as it was.", "The states at the Fermi level are averaged over about 0.1 eV.", "The relaxed crystal is itself among the listed phases, one from the Materials Project.", "r²SCAN puts Eu's filled 4f levels too high, which narrows the gap of a compound of divalent Eu or closes it, and its volume can be 5% too small.", "r²SCAN can choose the wrong magnetic order in a metal."], "values": {"formation_energy_eV_per_atom": -0.586, "energy_above_hull_meV_per_atom": 15, "cohesive_energy_eV_per_atom": 2.88, "band_gap_eV": 0.0, "states_at_fermi_level_per_eV_per_atom": 0.9, "unenhanced_sommerfeld_coefficient_mJ_per_K2_per_mol_of_atoms": 2.13, "density_g_per_cm3": 7.25, "volume_Å3_per_atom": 30.57, "magnetic_order": "antiferromagnetic", "kind_of_order_is_decided_in_this_method": true, "net_moment_μB_per_formula_unit": 0.0, "dimensions_of_bonding": 3, "is_polar": false, "nearest_neighbours_Å": {"Eu–In": 3.41}, "neighbours": {"Eu": "8 In at 3.41 Å and 6 Eu (2 at 3.88 and 4 at 3.97 Å)", "In": "8 Eu at 3.41 Å"}, "shortest_distances_of_other_pairs_Å": {"In–In": 3.88}, "lowest_mixture_of_other_formulas": [{"formula": "Eu2In", "space_group": "Pnma", "share_of_atoms": 0.5, "formation_energy_eV_per_atom": -0.455, "structure_is_from": "the Materials Project"}, {"formula": "EuIn2", "space_group": "P6_3/mmc", "share_of_atoms": 0.5, "formation_energy_eV_per_atom": -0.647, "structure_is_from": "the Materials Project"}], "energy_above_that_mixture_meV_per_atom": -35}, "structure": {"cell": {"a": 3.967, "c": 3.884}, "sites": [["Eu", "1a", 0, 0, 0], ["In", "1d", 0.5, 0.5, 0.5]], "relaxed_in": "r²SCAN", "before_relaxation": {"source": "a calculated one from the Materials Project", "space_group": "P4/mmm", "cell": {"a": 3.795, "c": 4.301}, "sites": [["Eu", "1a", 0, 0, 0], ["In", "1d", 0.5, 0.5, 0.5]]}}, "notes_on_the_results": {"notes": ["The crystal's structure is within 0.1 Å of space group Pm-3m.", "The formation energy is relative to distorted bcc Eu (antiferromagnetic in r²SCAN) and tetragonal In.", "The crystal lies 15 meV per atom above another structure of this formula, one built by analogy with a form of CaIn, in space group I4/mmm. That structure has a formation energy of −0.600 eV per atom and 30.3 Å³ per atom, and is listed with 8 atoms in its primitive cell. On its own mesh of k-points, that structure's gap is zero in r²SCAN.", "The starting and relaxed structures are both distorted forms of one more symmetric crystal, but about different axes of it. So the two cells' axes are turned against each other, and their lengths and sites can't be compared one by one. The given structure, and any values by direction, are those of one domain of that distortion. A mixture of domains, or warmth, could average the distortion out."]}, "run_times": {"relaxation_and_ground_state": ["r²SCAN single point, 10 runs (spin-polarised): from 6 s (2 atoms, 150 k-points) to 13 s (4 atoms, 432 k-points, light settings) on 4 vCPUs (AMD EPYC), summing to 1.7 min.", "r²SCAN relaxation, 2 runs (2 atoms, spin-polarised): 24 s (1,452 k-points, 6 steps) and 24 s (1,458 k-points, 4 steps) on 4 vCPUs (AMD EPYC).", "r²SCAN relaxation, 5 runs (spin-polarised): from 9 s (4 atoms, 300 k-points, 5 steps) to 18 s (4 atoms, 1,728 k-points, 5 steps) on 16 vCPUs (AMD EPYC), summing to 61 s.", "r²SCAN single point with band energies (4 atoms, 1,728 k-points, bands at 194 k-points, spin-polarised): 11 s on 16 vCPUs (AMD EPYC).", "Together these used 29 vCPU-minutes."]}}